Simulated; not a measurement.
{"formula": "SrF2", "space_group": "P6_3/mmc", "property": "Bader charges", "method": {"name": "r²SCAN, with Bader's analysis of the density", "program": "our DFT code", "known_error": "In our tests on over 100 crystals, our DFT code's and VASP's mean charges of an element differed by 0.01 e in the median, and by about 0.3 e at most, in perchlorates, where our DFT code's match a calculation with all the electrons."}, "notes": ["A Bader charge is not an oxidation state: in a salt it's usually smaller, and in an alloy it also counts how the atoms share the space.", "Our own script averages the atoms' charges, and gives any maximum of the density on a bond between two like atoms of a non-metal or metalloid to those atoms.", "The remaining notes are on the crystal's structure and ground state.", "A real form can lie above another if it is made at high pressure or temperature. DFT can also misrank two forms, as r²SCAN puts rutile above anatase, and hcp Co above bcc.", "The gap of a halide in r²SCAN is typically 25 to 35% too narrow, by our tests."], "values": {"mean_charges_e": {"Sr": 1.71, "F": -0.86}, "mean_basin_volumes_Å3": {"Sr": 15.8, "F": 13.1}}, "structure": {"cell": {"a": 4.125, "c": 5.694}, "sites": [["Sr", "2c", "1/3", "2/3", 0.25], ["F", "2a", 0, 0, 0], ["F", "2d", "1/3", "2/3", 0.75]], "relaxed_in": "r²SCAN", "starting_structure": "a calculated one from the Materials Project"}, "ground_state": {"method": "r²SCAN", "program": "our DFT code", "energy_above_hull_meV_per_atom": 139, "magnetic_order": "none"}, "notes_on_the_results": {"notes": ["The remaining notes are on the crystal's structure and ground state.", "The crystal lies 139 meV per atom above another structure of this formula, a measured one (COD 9009043) in space group Fm-3m."]}, "run_times": {"this_property": ["Our DFT code, r²SCAN single point with Bader charges (6 atoms, 567 k-points): 5 s on 4 vCPUs (AMD EPYC)."]}}